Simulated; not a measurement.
{"formula": "YAg2ScO4", "space_group": "P-3m1", "property": "orbital make-up of the electronic states", "method": {"name": "r²SCAN, with Löwdin's projections of the states", "program": "our DFT code", "known_error": "In our tests on 61 crystals, our DFT code and VASP agreed within 0.05 eV on a centre and 1 point on a share nine times in ten, but another choice of orbitals often changes a share by 10 to 60% of itself, and typically moves a centre by 0.1 eV, or by 0.3 for an early metal's d and 0.7 for a metal's p."}, "notes": ["Our DFT code projects the states on free atoms' orbitals, made orthogonal by Löwdin's method, and our own script averages over energy, so counts and shares are approximate.", "A shell's centre is the mean energy of the middle 80% of its filled states, over all its element's atoms, and its marks are the means around their 10% and 90% points. Its count includes its share of the bonds, so a formally empty shell has one too.", "What a shell has below the lowest energy that is counted, as in the 2s bands of N, O and F, is left out, so its count can be short.", "Energies are from the valence-band top, and states are counted down to −12 eV. A shell may have gaps between its marks, so its centre is a mean and needn't be a level. Weight in a distant band can pull a mark far out, and the centre too.", "The shares of the highest filled and the lowest empty state are means over any states that are degenerate with them. Those within 0.3 eV can differ, since a flatter band nearby can outweigh that state.", "The d shells of Y and Sc are wide enough to take in part of the neighbours' states, so their weight in the filled states can be too high.", "The remaining notes are on the crystal's structure and ground state.", "r²SCAN puts Cu's and Ag's filled d levels too high, so such a compound's gap is typically 0.8 to 1.5 eV too narrow, and can close."], "caution": "Some of these results are doubtful; see the notes after them.", "structure": {"cell": {"a": 3.357, "c": 12.421}, "sites": [["Ag", "2d", "1/3", "2/3", 0.2561], ["Y", "1a", 0, 0, 0], ["Sc", "1b", 0, 0, 0.5], ["O", "2d", "1/3", "2/3", 0.0898], ["O", "2d", "1/3", "2/3", 0.4225]], "relaxed_in": "r²SCAN", "starting_structure": "a calculated one from the Open Quantum Materials Database"}, "values": {"filled_shells": {"Ag 4d": {"electrons_per_atom": 9.7, "centre_eV": -2.65, "lower_mark_eV": -4.2, "upper_mark_eV": -0.9}, "Y 4d": {"electrons_per_atom": 1.2, "centre_eV": -3.04, "lower_mark_eV": -4.6, "upper_mark_eV": -1.3}, "Sc 3d": {"electrons_per_atom": 1.2, "centre_eV": -3.02, "lower_mark_eV": -4.7, "upper_mark_eV": -1.2}, "O 2p": {"electrons_per_atom": 5.0, "centre_eV": -2.66, "lower_mark_eV": -4.6, "upper_mark_eV": -0.9}}, "shares_within_0.3_eV_of_the_valence_band_top_percent": {"Ag 4d": 50, "O 2p": 33, "Sc 3d": 2, "Y 4d": 1, "the rest": 14}, "shares_within_0.3_eV_of_the_conduction_band_bottom_percent": {"Ag 4d": 19, "O 2p": 15, "Sc 3d": 2, "Y 4d": 2, "the rest": 61}, "shares_of_the_highest_filled_state_percent": {"Ag 4d": 52, "O 2p": 34, "the rest": 14}, "shares_of_the_lowest_empty_state_percent": {"Ag 4d": 21, "O 2p": 12, "Sc 3d": 2, "Y 4d": 2, "the rest": 63}}, "ground_state": {"method": "r²SCAN", "program": "our DFT code", "energy_above_hull_meV_per_atom": 41, "magnetic_order": "none"}, "notes_on_the_results": {"notes": ["The rest of the states lies in shells that aren't named, such as most elements' outer s, or in no orbital, as between the atoms. At the conduction-band bottom it is so large that the named shells are a poor description. Most metals' empty p shells aren't projected on, so their neighbours' counts and shares take in part of that weight."]}, "run_times": {"this_property": ["Our DFT code, r²SCAN single point with density of states (8 atoms, 243 k-points, 1,805-point k-mesh for the density of states): 9 s on 16 vCPUs (AMD EPYC)."]}}